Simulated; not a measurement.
{"formula": "Ca2Pd3Cu", "space_group": "R-3m", "property": "Bader charges", "method": {"name": "r²SCAN, with Bader's analysis of the density", "program": "our DFT code", "known_error": "In our tests on over 100 crystals, our DFT code's and VASP's mean charges of an element differed by 0.01 e in the median, and by about 0.3 e at most, in perchlorates, where our DFT code's match a calculation with all the electrons."}, "notes": ["A Bader charge is not an oxidation state: in a salt it's usually smaller, and in an alloy it also counts how the atoms share the space.", "Our own script averages the atoms' charges, and gives any maximum of the density on a bond between two like atoms of a non-metal or metalloid to those atoms.", "Electrons between the atoms, as in an electride, count as an atom's unless the density has a maximum there."], "structure": {"cell": {"a": 5.506, "c": 12.482}, "sites": [["Ca", "6c", 0, 0, 0.3728], ["Pd", "9d", 0.5, 0, 0.5], ["Cu", "3a", 0, 0, 0]], "relaxed_in": "r²SCAN", "starting_structure": "a calculated one from the Alexandria database"}, "values": {"mean_charges_e": {"Ca": 1.35, "Pd": -0.83, "Cu": -0.2}, "mean_basin_volumes_Å3": {"Ca": 13.5, "Pd": 22.1, "Cu": 15.9}}, "ground_state": {"method": "r²SCAN", "program": "our DFT code", "energy_above_hull_meV_per_atom": 0, "magnetic_order": "none"}, "run_times": {"this_property": ["Our DFT code, r²SCAN single point with Bader charges (6 atoms, 1,024 k-points): 23 s on 4 vCPUs (AMD EPYC)."]}}